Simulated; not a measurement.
{"formula": "Cu2Ga2SeS3", "space_group": "C2", "property": "point defect", "of": {"defect": "Cu on Ga's site"}, "method": {"name": "HSE06 supercell at one k-point, with the atoms held where r²SCAN left them after a search in PBEsol, and corrected for its size", "program": "VASP 6.6.1, with our DFT code for the band gap and the permittivities, and pydefect 0.10.1 for the correction", "known_error": "This sort of defect wasn't checked systematically, but donors' levels deeper than 0.1 eV were 0.3 eV from measured ones on average, and anion vacancies' 0.5 eV."}, "notes": ["Charges from +2 to −4 were calculated, in a supercell of 48 atoms whose images lie 10.0 Å apart. There, at one mean-value k-point, away from Γ, VASP relaxed 23 defect structures with PBEsol, and then, with r²SCAN, the best at each charge that the defect held. A relaxation stops, often at its first step in the second functional, once it is predicted to gain under 4 meV more in the first or 8 meV in the second, and that gain is counted. One that runs out of steps may have up to 50 meV left. The size correction (after Kumagai and Oba) uses a static permittivity of 9.9 to 10.7 by axis.", "Where Cu has a partly filled d or f shell, its levels are less sure, since its structures and spins come from semilocal functionals, and a hybrid too can misplace such a shell.", "Each charge's spin was chosen at a k-point that splits degenerate levels, and in PBEsol unless another came close there, so a higher one may be the true one. Only the nearest neighbours are listed, so longer bonds may be left out.", "The remaining notes are on the crystal's structure and ground state.", "r²SCAN puts Cu's and Ag's filled d levels too high, so such a compound's gap is typically 0.6 to 1.1 eV too narrow, and can close."], "caution": "Some of these results are doubtful; see the notes after them.", "structure": {"cell": {"a": 11.926, "b": 5.38, "c": 5.397, "beta": 116.67}, "sites": [["Cu", "4c", 0.1324, 0, 0.8679], ["Ga", "4c", 0.1267, 0.4804, 0.3825], ["Se", "2a", 0, 0.7444, 0], ["S", "2b", 0, 0.2353, 0.5], ["S", "4c", 0.2498, 0.2355, 0.2522]], "relaxed_in": "r²SCAN", "starting_structure": "a calculated one from the Open Quantum Materials Database"}, "values": {"host_band_gap_eV": 1.93, "stable_charges": [0, -1, -2], "transition_levels": [{"charges": "0/-1", "above_valence_band_eV": null, "below_conduction_band_eV": null}, {"charges": "-1/-2", "above_valence_band_eV": 0.95, "below_conduction_band_eV": 0.98}]}, "ground_state": {"method": "r²SCAN", "program": "our DFT code", "energy_above_hull_meV_per_atom": 5, "magnetic_order": "none"}, "notes_on_the_results": {"notes": ["VASP then ran HSE06 on six of the defect's structures and on the perfect cell, with the atoms held. Those are the states that were stable in r²SCAN or might become so, with any other spin that lay lowest in PBEsol but that neither of the two could hold, and the hybrid hasn't tested any other charge. The valence-band top is the perfect cell's highest level, moved by r²SCAN's step from its k-point to the true top, and the gap of 1.9 eV is HSE06's by our DFT code.", "A carrier is widely spread in the hybrid. In so small a cell its exchange with itself and the size correction then make its level too deep, so that isn't settled. In our tests such acceptors came out 0.15 to 0.35 eV deeper than measured.", "As the Fermi level rises through the gap, the defect's charge goes from 0 to −1, then −2. (0/−1) isn't settled, and came out 0.36 eV above the valence-band top and 1.57 eV below the conduction-band bottom. (−1/−2) lies 0.95 eV above the valence-band top and 0.98 eV below the conduction-band bottom. No positive state was found to be stable in the gap (though the crossing (+1/0) lies only 0.10 eV inside the valence band).", "Counting from the valence-band top, the study from r²SCAN's energies, in the same gap, has (0/−1) not settled; (−1/−2) at 1.32 eV. Not all of that study's levels are settled.", "At a charge of −2, it has 3 S at 2.28 Å and 1 Se at 2.43 Å, where Ga had 3 S at 2.30 Å and 1 Se at 2.40 Å. At a charge of −1, with one unpaired electron, it has 3 S at 2.28 Å and 1 Se at 2.41 Å, where Ga had 3 S at 2.30 Å and 1 Se at 2.40 Å. At a charge of 0, with two unpaired electrons, it has 3 S at 2.27 Å and 1 Se at 2.41 Å, where Ga had 3 S at 2.30 Å and 1 Se at 2.40 Å.", "At a charge of 0 a carrier has a wide orbital, which in so small a cell gains up to 0.14 eV too much by exchange with itself, so it may be bound that much less."]}, "run_times": {"this_property": ["Our DFT code, r²SCAN single point (8 atoms, 60 k-points): 6 s on 4 vCPUs (AMD EPYC).", "Our DFT code, HSE06 single point (8 atoms, 5×5×5 k-mesh): 72 s on 16 vCPUs (AMD EPYC).", "Our DFT code, r²SCAN single point with band energies (8 atoms, 128 k-points, bands at 4 k-points): 9 s on 4 vCPUs (AMD EPYC).", "Our DFT code, r²SCAN DFPT Γ-point phonons, permittivity and Born charges with their ground state (8 atoms, 128 k-points, 432-point k-mesh for the density and further k-points of its own for the field's response): 2.0 min on 16 vCPUs (AMD EPYC).", "pydefect, finite-size charge corrections, 31 runs: 2 to 3 s each on 4 vCPUs (AMD EPYC), summing to 67 s.", "Its runs, timed or not, include those on the perfect crystal, and the semilocal search for the defect's structures."]}}